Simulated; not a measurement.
{"formula": "LiMn(AsO4)(CO3)", "space_group": "P2_1", "property": "electric field gradients and quadrupole couplings", "method": {"name": "r²SCAN+U (U = 1.7 eV on Mn)", "program": "dft", "known_error": "In our tests on 74 crystals, none a known magnet or with a U, 83 quadrupole couplings lay typically 10% from the measured ones, but small ones can be far off, and in four salts with nearly degenerate d orbitals Fe's Mössbauer splittings were mostly 1.6 to 3 times too large."}, "notes": ["The gradients are for atoms at rest. Vzz is the tensor's principal value of largest size. A coupling is the size of eQVzz/h, for the isotope's tabulated quadrupole moment Q (Stone, IAEA, INDC(NDS)-0833, 2021). A site's number counts its element's sites in the structure's order.", "The gradients are those of the magnetic state, whose order, uneven filling of the orbitals or slight distortion can give a site a gradient or an asymmetry that the structure's symmetry forbids. Where it makes a site's atoms differ, the largest is given. An NQR line leaves out the hyperfine field of that order, which would split it.", "The remaining notes are on the crystal's structure and ground state.", "In our tests on oxides, the gap in r²SCAN with a U missed measured ones by 0.5 eV on average, and was about as often too wide as too narrow.", "r²SCAN+U can choose the wrong magnetic order, or give one to a crystal that really has none."], "caution": "Some of these results are doubtful; see the notes after them.", "values": {"sites": {"Li": {"Vzz_1e21_V_per_m2": -0.155, "asymmetry": 0.67, "isotope": "7Li", "quadrupole_coupling_size_MHz": 0.15, "highest_NQR_line_MHz": 0.08}, "Mn": {"Vzz_1e21_V_per_m2": 0.88, "asymmetry": 0.35, "isotope": "55Mn", "quadrupole_coupling_size_MHz": 7.04, "highest_NQR_line_MHz": 2.06}, "C": {"Vzz_1e21_V_per_m2": 2.63, "asymmetry": 0.69}, "As": {"Vzz_1e21_V_per_m2": -2.46, "asymmetry": 0.62, "Vzz_axis": "at 25° to its shortest bond (to O)", "isotope": "75As", "quadrupole_coupling_size_MHz": 18.5, "highest_NQR_line_MHz": 9.84}, "O1": {"Vzz_1e21_V_per_m2": 9.65, "asymmetry": 0.93, "isotope": "17O", "quadrupole_coupling_size_MHz": 5.98, "highest_NQR_line_MHz": 1.6}, "O2": {"Vzz_1e21_V_per_m2": 13.7, "asymmetry": 0.51, "isotope": "17O", "quadrupole_coupling_size_MHz": 8.5, "highest_NQR_line_MHz": 2.44}, "O3": {"Vzz_1e21_V_per_m2": 14.0, "asymmetry": 0.43, "isotope": "17O", "quadrupole_coupling_size_MHz": 8.68, "highest_NQR_line_MHz": 2.52}, "O4": {"Vzz_1e21_V_per_m2": 14.0, "asymmetry": 0.45, "isotope": "17O", "quadrupole_coupling_size_MHz": 8.68, "highest_NQR_line_MHz": 2.51}, "O5": {"Vzz_1e21_V_per_m2": -11.3, "asymmetry": 0.67, "isotope": "17O", "quadrupole_coupling_size_MHz": 6.99, "highest_NQR_line_MHz": 1.95}, "O6": {"Vzz_1e21_V_per_m2": 13.3, "asymmetry": 0.45, "isotope": "17O", "quadrupole_coupling_size_MHz": 8.25, "highest_NQR_line_MHz": 2.39}, "O7": {"Vzz_1e21_V_per_m2": 9.84, "asymmetry": 1.0, "isotope": "17O", "quadrupole_coupling_size_MHz": 6.09, "highest_NQR_line_MHz": 1.61}}}, "structure": {"cell": {"a": 5.192, "b": 6.316, "c": 8.543, "beta": 93.55}, "sites": [["Li", "2a", 0.2282, 0, 0.3093], ["Mn", "2a", 0.2084, 0.6936, 0.8287], ["C", "2a", 0.2807, 0.7102, 0.5588], ["As", "2a", 0.2783, 0.1898, 0.9292], ["O", "2a", 0.0528, 0.6926, 0.617], ["O", "2a", 0.1327, 0.1804, 0.1], ["O", "2a", 0.1885, 0.3954, 0.8137], ["O", "2a", 0.1972, 0.987, 0.8102], ["O", "2a", 0.3204, 0.7488, 0.4228], ["O", "2a", 0.3992, 0.6983, 0.0235], ["O", "2a", 0.4623, 0.6897, 0.6735]], "relaxed_in": "r²SCAN+U (U = 1.7 eV on Mn)", "starting_structure": "a calculated one from the Alexandria database"}, "ground_state": {"method": "r²SCAN+U", "program": "dft", "energy_above_hull_meV_per_atom": 50, "magnetic_order": "antiferromagnetic"}, "notes_on_the_results": {"notes": ["By Löwdin's projections, As's p orbital along the axis of Vzz holds 0.67 electrons, and the two across it 0.64 each on average. These counts move charge from anions to cations, so they compare only between sites with like neighbours, and to about 0.03 electron. In our tests an imbalance of under 0.2 electron followed the gradient poorly.", "Where the asymmetry is near 1, Vzz's sign and axis say little.", "The remaining notes are on the crystal's structure and ground state.", "In rougher runs, whose k-points may differ, another magnetic order lies only 0.2 meV per Mn above the one that is given, and has a gap in r²SCAN+U that is about 0.3 eV wider."]}, "run_times": {"this_property": ["r²SCAN+U single point with electric field gradients (22 atoms, 126 k-points, spin-polarised): 1.7 min on 16 vCPUs (Intel Xeon).", "r²SCAN+U single point (22 atoms, 126 k-points, spin-polarised): 2.1 min on 16 vCPUs (Intel Xeon).", "Together these used 61 vCPU-minutes."]}}